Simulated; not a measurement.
{"defect": "C in place of O", "stack": "amorphous HfO₂ and amorphous SiO₂ between TiN(001) electrodes with 1.7 more O per nm²", "series": ["C in place of O, in a stack of amorphous HfO₂ and amorphous SiO₂ between TiN(001) electrodes with 1.7 more O per nm², by its depth", "Impurities in place of O at interface 2, in a stack of amorphous HfO₂ and amorphous SiO₂ between TiN(001) electrodes with 1.7 more O per nm², by the element"], "model": "The clean cell has 311 atoms and an area of 116 Å², with sides of 10.8 and 10.8 Å. It repeats the electrode and the oxide with no vacuum, so it's a shorted capacitor with two interfaces, whose outer planes of metal are 23.0 Å apart. The amorphous HfO₂ lies at interface 1 and reaches 12.2 Å from it, and the amorphous SiO₂ at interface 2. The electrode is 5 atomic planes of rock-salt TiN(001). It has r²SCAN's lattice. The oxide has 2 O atoms beyond its formula for each interface. So thin a glass lies partly in layers along the electrodes. The clean stack has fields of its own, which a charged defect feels: its bands fall towards the boundary between the oxides from both sides, by about 1.2 eV through the SiO₂. The learned potential PET-MAD melted the oxide and cooled it over 19 ps to its bulk's density, with springs that kept the electrode whole, the silica fully bonded and the layers from mixing. r²SCAN took the lowest of 3 such stacks, tried 56 local disturbances on it (none of the last round lowered it by over 0.06 eV), and relaxed its atoms and period. It is one model, and a real interface has many structures. A barrier comes from a straight line through the oxide's inner potentials, extended towards the metal, though in a glass they can bend. ", "method": "Plane-wave PAW DFT, with waves that fade out about a cutoff of 510 eV and end at 561, a shifted 2×2×1 k-mesh and 0.2 eV of Gaussian smearing, extrapolated to none. The meta-GGA r²SCAN relaxed all the atoms. The screened hybrid HSE06, the meta-GGA LAK and the GGA PBEsol are single points on its structures. Each functional's last run had a search for lower electronic states, and a free spin unless a note says otherwise. A hybrid gives the oxide the widest gap of these, and is the least suited to the metal. The learned potential PET-MAD relaxed 30 starts at this site. r²SCAN relaxed 3 of the resulting forms. Before r²SCAN's lowest form was chosen, another learned potential relaxed 64 distortions of the best so far, and r²SCAN relaxed 1 of the new forms that it gave. The lattice is the clean stack's. Every formation energy includes r²SCAN's step to a 4×4×1 mesh, which is −0.02 eV. The oxide's band edges are its bulk's in the same functional, lined up by the potential at its inner atoms. A glass's lie in the tails of its bands. The cell is neutral, so any charge on the defect comes from the electrodes, whose Fermi level sets it. Every value is for this cell's 8.6 × 10¹³ defects per cm², with no correction to a lone defect. Inside the oxide that density favours smaller charges, lowers a positive defect's levels and raises a negative one's. No value has vibrations or temperature.", "known_errors": "Against 10 measured barriers for electrons, in stacks with stoichiometric interfaces, HSE06 was 1.34 eV off on average (42% of their size), mostly too low. That failed our check, as it did no better between like cases than predicting no change. Against 8 measured barriers for electrons, in stacks with oxidised interfaces, HSE06 was 0.80 eV off on average (25% of their size), mostly too low. That failed our check, as it did no better between like cases than predicting no change. A defect's shift of the barrier had the measured sign in 9 of 9 cases in HSE06, as a median over sites, though 7 of those medians were under 0.1 eV. No formation energy or size of a shift was checked. Where this model's barriers differ from a real gate's, a defect inside the oxide can take another charge there, and its energy differs by about its charge times that. In r²SCAN, doubling the cell's area (at one k-point) lowered the formation energies of charged defects inside the oxide by 0.07 to 0.21 eV in HfO₂ (four cases, averaging 3.5% of their mean size) and by 0.4 to 0.5 eV in SiO₂ (three, 23%). It moved two in amorphous Al₂O₃ by −0.1 and +0.7 eV, the second of which had rebuilt the small cell's glass, and two at an interface by up to 0.06 eV. A harder search, from other random starts, agreed within 0.02 eV in 22 of 23 sampled cases, and lowered one O vacancy in a glass by 1.4 eV (23%). Both used only PET-MAD. Further starts from another learned potential lowered 5 of 50 cases by over 0.1 eV, by a median of 0.4 eV (19%) and up to 4.8, and the method says whether this case had those. No search annealed, so a lower form can still be missed, above all in a glass.", "notes": ["In r²SCAN the bonding also changed over 5 Å from the defect (O150–Hf220), which is particular to this model, and the bands' shifts include that dipole."], "conventions": "A formation energy exchanges atoms with graphite and O₂ molecules. A solid element has its r²SCAN structure and no spin. Edges and peaks count from the Fermi level, and the near atoms' places from the defect, with z rising through the oxide from interface 1 to 2. The barrier runs from the Fermi level to the oxide's conduction edge. The bands' shift fades towards a far electrode because the two are shorted. The barrier's shift follows that of the bands back to the nearer interface, and a positive one raises the electrode's effective work function.", "the_site_in_the_clean_stack_in_r²SCAN": [{"atom": "O279", "bonds_angstrom": ["Si 1.61", "Ti 1.83"], "bader_charge": -1.44}], "electron_barrier_of_the_clean_interface_eV": {"HSE06": 3.0, "LAK": 2.54, "r²SCAN": 2.8, "PBEsol": 2.53}, "agreement_of_the_functionals": {"formation_energy": "the same sign in all, with a spread of 0.64 eV, or 10% of its mean size", "shift_of_the_barrier": "the same sign in all, with a spread of 0.02 eV"}, "relaxed_structure": {"r²SCAN": {"bonds_angstrom": {"C312": {"N8": 1.44, "Ti13": 2.16, "Ti12": 2.24, "Ti19": 2.24, "Ti42": 2.42}}, "new_bonds_between_host_atoms_angstrom": {"N8–Si283": 1.77, "O150–Hf220": 2.46}, "broken_bonds_angstrom": {"N8–Ti12": 3.37, "N8–Ti19": 3.11, "N8–Ti42": 3.59}, "largest_move_of_a_host_atom_angstrom": {"within 5 Å": 1.77, "beyond": 0.63}, "near_atoms_angstrom": {"C312": [0.0, 0.0, 0.0], "N8": [-0.96, 0.3, -1.02], "Ti13": [-0.38, 2.12, 0.0], "Ti12": [2.19, 0.42, 0.14], "Ti19": [0.47, -2.18, 0.17], "Ti20": [-2.15, -0.45, 0.43], "Ti42": [0.01, -0.01, 2.42], "O310": [0.52, -2.22, -1.69], "N2": [1.68, 2.47, 0.39], "Si283": [-1.15, 0.22, -2.78], "N16": [-1.68, -2.51, 0.42], "N7": [2.51, -1.71, 0.4], "N9": [-2.56, 1.68, 0.55], "N30": [2.05, 0.39, 2.43], "N37": [0.41, -2.08, 2.44], "O243": [2.7, 0.36, -1.75], "N31": [-0.41, 2.06, 2.48]}}}, "other_minima_without_the_electronic_search": {"r²SCAN": [{"eV_higher": 0.62, "bonded_to": "two Ti, one N and one Si"}, {"eV_higher": 0.72, "bonded_to": "two Ti, one N and one Si"}, {"eV_higher": 0.76, "bonded_to": "two Ti, one N and one Si"}]}, "electrons": {"HSE06": {"oxide_edges_nearest_the_defect_in_the_clean_stack_eV": {"valence": -4.47, "conduction": 3.0}, "bader_charges": {"C312": -0.97, "N8": -1.65, "Ti13": 2.08, "Ti12": 2.07, "Ti19": 2.08, "Ti42": 1.87}, "their_changes_from_the_clean_stack": {"N8": 0.08, "Ti13": -0.05, "Ti12": -0.04, "Ti19": -0.04, "Ti42": -0.08}, "spin_on_the_near_atoms_muB": 0.0, "shift_of_the_oxide's_bands_eV_by_distance_from_that_interface": {"5 Å": 0.01, "9 Å": 0.0, "12 Å": -0.02, "15 Å": -0.04, "18 Å": -0.03}}, "LAK": {"oxide_edges_nearest_the_defect_in_the_clean_stack_eV": {"valence": -3.68, "conduction": 2.54}, "bader_charges": {"C312": -0.98, "N8": -1.7, "Ti13": 2.08, "Ti12": 2.07, "Ti19": 2.1, "Ti42": 1.89}, "their_changes_from_the_clean_stack": {"N8": 0.04, "Ti13": -0.05, "Ti12": -0.04, "Ti19": -0.04, "Ti42": -0.07}, "spin_on_the_near_atoms_muB": 0.0, "shift_of_the_oxide's_bands_eV_by_distance_from_that_interface": {"5 Å": 0.01, "9 Å": 0.01, "12 Å": -0.01, "15 Å": -0.03, "18 Å": -0.03}}, "r²SCAN": {"oxide_edges_nearest_the_defect_in_the_clean_stack_eV": {"valence": -3.56, "conduction": 2.8}, "bader_charges": {"C312": -0.93, "N8": -1.64, "Ti13": 2.02, "Ti12": 2.01, "Ti19": 2.03, "Ti42": 1.83}, "their_changes_from_the_clean_stack": {"N8": 0.04, "Ti13": -0.05, "Ti12": -0.04, "Ti19": -0.04, "Ti42": -0.07}, "spin_on_the_near_atoms_muB": 0.0, "shift_of_the_oxide's_bands_eV_by_distance_from_that_interface": {"5 Å": 0.02, "9 Å": 0.01, "12 Å": -0.01, "15 Å": -0.03, "18 Å": -0.03}}, "PBEsol": {"oxide_edges_nearest_the_defect_in_the_clean_stack_eV": {"valence": -3.1, "conduction": 2.53}, "bader_charges": {"C312": -0.87, "N8": -1.56, "Ti13": 1.91, "Ti12": 1.9, "Ti19": 1.92, "Ti42": 1.72}, "their_changes_from_the_clean_stack": {"N8": 0.03, "Ti13": -0.05, "Ti12": -0.04, "Ti19": -0.04, "Ti42": -0.07}, "spin_on_the_near_atoms_muB": 0.0, "shift_of_the_oxide's_bands_eV_by_distance_from_that_interface": {"5 Å": 0.02, "9 Å": 0.01, "12 Å": -0.01, "15 Å": -0.03, "18 Å": -0.03}}}, "run_times": ["search of the defect's forms with the learned potential PET-MAD (311 atoms): 759 s on 16 vCPUs (AMD EPYC).", "relaxation with r²SCAN, 6 runs (311 atoms): 142 to 3,181 s each on 16 vCPUs (AMD EPYC, AMD EPYC 9755, Intel Xeon, Intel Xeon 6975P-C, Intel Xeon Platinum 8488C).", "single point with r²SCAN, 4 runs (311 atoms): 472 to 1,099 s each on 32 vCPUs (AMD EPYC, AMD EPYC 9755, Intel Xeon).", "relaxations with a learned potential, and not DFT (311 atoms): 9 s on one shared H100.", "single point with HSE06, 2 runs (311 atoms): 339 to 359 s each on one H100.", "run in the DFT code that needed a larger machine (311 atoms): 1,120 s on 60 vCPUs (AMD EPYC).", "single point with LAK, 2 runs (311 atoms): 738 to 1,995 s each on 32 vCPUs (AMD EPYC, AMD EPYC 9755).", "single point with PBEsol, 2 runs (311 atoms): 500 to 1,839 s each on 32 vCPUs (AMD EPYC, AMD EPYC 9755)."]}